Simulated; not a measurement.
{"material": "amorphous SiO₂/largely crystalline HfO₂ with an oxide layer of 75% Ba and 25% Po", "family": "dipole layers between amorphous silica and largely crystalline hafnia", "design": {"dopant": "Ba", "codopant": "Po", "share": 25}, "added_cations_1e14_per_cm2": {"Ba": 5.44, "Po": 1.81}, "method": "Learned potentials made this structure. NEP89 quenched the two films, and PET-MAD relaxed them, and then, with every mass set to 25 u, melted the middle of the stack at 5000 K, held it at 3200 K for 4.5 ps, cooled it to 1400 K in 9 ps and then to 100 K, and relaxed it. r²SCAN at 500 eV (PAW, Γ point, dipole correction) then relaxed it for up to 12 steps, towards 0.12 eV/Å. Atoms tagged 0 stayed where the potentials put them, and those tagged 2 moved as one body. The undoped stacks' and crystalline oxides' values were calculated beforehand in the DFT code, with the same PAW files. A threshold shift is the vacuum step of a blank, which is the same stack with a layer of HfO₂, less this stack's.", "check_against_measurements": "This method missed its check: for six elements, differences between mean shifts were 0.32 V off, where 0.25 was allowed and predicting no change gives 0.44. That supports a large change's direction, and not its size. The other quantities are unchecked. No measured shift was compared for Ba. No measured shift was compared for Po.", "limits": "There is no silicon channel, gate metal or fixed charge, and the layer was put at the interface by hand. The potentials have no explicit long-range electrostatics. PET-MAD's energies favour large dipoles more than r²SCAN's do, so it probably exaggerates differences between layers. The slab's free faces can set its gap. The melt's height is fixed by an assumed volume for each oxide, which the added thickness mostly repeats.", "note": "This is one small glass. Its step scatters from glass to glass by 0.6 to 1.2 V, depending on the layer, so only the mean of many is a prediction. A state's shares are as the DFT code divides it among the atoms, and another division would give other shares.", "zero_of_the_shifts": "The blank only adds HfO₂ to HfO₂, which should shift nothing, yet its vacuum step lies 0.26 ± 0.05 V from that of the stack with no layer, for an unknown cause. So the zero of these shifts is unsure by about that much, and those from the blank were mostly more negative than the measured ones.", "threshold_shift_of_all_cells_V": {"mean": -1.208, "standard_error": 0.083, "cells": 128, "mean_from_the_stack_with_no_layer": -0.944}, "r2SCAN": {"vacuum_step_hafnia_less_silica_eV": -1.412, "slab_gap_eV": 3.513, "highest_filled_state_shares": {"O": 0.95, "Si": 0.0, "Hf": 0.05, "Ba": 0.0, "Po": 0.0}, "lowest_empty_state_shares": {"O": 0.48, "Si": 0.01, "Hf": 0.1, "Ba": 0.03, "Po": 0.37}, "threshold_shift_V": -0.158, "largest_force_left_eV_per_angstrom": 1.067, "dopants": {"Ba": {"effective_coordination_number": 6.31, "oxygen_bond_angstrom": 2.716, "share_of_its_oxygens_on_Si": 0.55, "share_of_its_oxygens_on_Hf": 0.48}, "Po": {"effective_coordination_number": 4.55, "oxygen_bond_angstrom": 2.165, "share_of_its_oxygens_on_Si": 0.27, "share_of_its_oxygens_on_Hf": 0.82}}, "Si_O_Si_bridges": 44, "oxygens_on_one_Si": 9, "O_O_bonds": 0}, "structure_from_the_learned_potentials": {"cell_angstrom": [10.5, 10.5, 30.0], "elements": "O Si Si O O Si Si O O Si O O O O O O Si Si O O O O O Si O O O O O Si O O Si Si Si O O O O O Si O Si O O Si O Si O O O O O O Si Si Si O Si O Si O O O O O Si Si Si O O O O O O O Hf O O Hf Hf O Hf O Hf O O Hf O O O Hf O O Hf O Hf O O Hf O O O O Hf O O O Hf Hf O O O Hf O Hf O Hf O O O Hf O Hf O Hf O O O Hf O O Hf O O Hf O Hf O O O Hf O O O O O O Ba Ba Po O Po O Ba Ba Ba O Ba O O O", "tags": "011101101001001000001100111100000101100011010011010001100011010011011000122121121211212112122221111211222212211222212111211221121211122122112122111111111111111111", "positions_angstrom": [[3.617, 1.126, 7.552], [7.825, 1.062, 13.482], [7.611, 9.512, 11.04], [7.637, 0.325, 10.093], [2.63, 7.328, 5.725], [6.773, 5.771, 11.996], [3.132, 1.429, 11.655], [6.095, 4.151, 5.962], [4.092, 7.826, 11.512], [1.507, 3.139, 6.348], [9.418, 0.23, 6.179], [8.681, 8.286, 10.673], [2.141, 4.634, 6.109], [0.182, 6.115, 6.171], [6.168, 2.826, 10.264], [10.441, 2.784, 6.016], [6.279, 2.517, 6.152], [1.749, 6.162, 6.501], [7.219, 9.412, 7.031], [8.988, 1.961, 8.102], [1.776, 8.166, 12.657], [8.082, 8.461, 15.305], [2.459, 2.173, 5.451], [8.832, 9.543, 7.132], [6.73, 6.644, 13.312], [1.989, 8.477, 10.11], [5.928, 6.234, 10.707], [9.057, 5.998, 15.346], [9.32, 8.074, 6.735], [2.61, 7.685, 8.821], [4.846, 8.746, 6.492], [6.202, 2.205, 7.751], [6.778, 5.261, 6.953], [9.364, 7.553, 15.042], [9.443, 6.507, 7.107], [10.0, 1.369, 10.545], [7.289, 2.135, 12.425], [1.699, 2.822, 7.943], [9.465, 6.393, 8.739], [7.808, 2.2, 5.701], [0.64, 6.928, 12.718], [6.091, 4.326, 12.409], [3.26, 8.761, 6.268], [1.243, 5.676, 13.47], [5.09, 1.649, 5.436], [9.194, 1.832, 6.477], [2.937, 1.64, 10.056], [2.781, 8.707, 11.492], [9.324, 9.931, 8.63], [8.298, 5.65, 11.222], [3.969, 6.852, 9.134], [2.619, 8.9, 7.746], [6.53, 4.688, 8.452], [3.078, 10.263, 11.877], [5.96, 2.828, 11.841], [3.077, 2.262, 8.579], [6.088, 8.315, 7.398], [6.265, 6.781, 6.908], [9.202, 6.76, 10.363], [8.072, 10.16, 12.572], [3.602, 1.123, 5.921], [4.595, 1.99, 12.168], [8.343, 5.433, 6.608], [1.749, 6.509, 8.109], [6.184, 8.86, 11.309], [0.14, 6.564, 11.179], [5.746, 3.326, 8.829], [9.042, 0.873, 9.369], [5.183, 7.563, 10.239], [5.972, 8.356, 9.031], [3.092, 10.142, 5.418], [4.138, 3.494, 8.679], [4.097, 9.408, 19.839], [0.198, 7.731, 22.558], [0.246, 9.482, 24.513], [1.913, 4.143, 18.936], [1.612, 9.481, 23.038], [3.772, 6.648, 19.688], [6.668, 9.614, 20.881], [6.861, 2.474, 23.057], [4.39, 9.516, 17.81], [5.45, 0.729, 22.568], [7.842, 3.903, 20.039], [1.037, 0.672, 18.683], [9.453, 4.225, 24.149], [9.339, 9.638, 20.44], [8.305, 9.478, 24.578], [0.629, 4.197, 20.498], [0.404, 7.89, 19.025], [7.972, 4.224, 22.77], [2.07, 6.29, 17.189], [6.861, 5.975, 23.056], [3.048, 9.479, 24.573], [8.307, 5.978, 24.578], [1.612, 2.48, 23.035], [1.47, 9.572, 20.968], [5.836, 6.925, 19.747], [6.839, 5.627, 20.87], [0.45, 0.128, 15.804], [6.864, 9.476, 23.052], [3.71, 0.774, 17.266], [8.049, 7.529, 19.525], [5.491, 2.474, 24.529], [5.446, 4.224, 22.57], [1.611, 5.981, 23.038], [2.727, 7.731, 22.754], [2.44, 8.86, 17.986], [7.976, 7.726, 22.765], [9.451, 7.727, 24.148], [3.598, 5.204, 18.035], [9.466, 5.347, 20.091], [5.447, 7.72, 22.57], [8.306, 2.474, 24.582], [9.453, 0.727, 24.147], [5.492, 5.972, 24.529], [2.626, 2.072, 18.431], [0.196, 4.229, 22.557], [5.391, 0.758, 20.474], [7.777, 3.755, 18.138], [5.588, 5.548, 18.37], [0.248, 2.48, 24.514], [0.496, 9.375, 17.463], [6.709, 2.351, 20.815], [4.194, 4.228, 24.15], [5.491, 9.476, 24.519], [2.403, 8.147, 19.906], [1.273, 6.212, 20.903], [2.73, 0.728, 22.752], [9.563, 2.677, 20.202], [4.194, 7.727, 24.15], [1.45, 2.362, 20.939], [6.096, 8.307, 18.186], [0.081, 0.783, 20.466], [2.726, 4.233, 22.754], [0.247, 5.978, 24.515], [7.685, 9.479, 19.11], [0.2, 0.734, 22.556], [4.196, 0.727, 24.149], [6.163, 0.366, 18.581], [4.199, 8.403, 15.985], [7.978, 0.726, 22.762], [9.793, 7.445, 20.576], [3.049, 2.479, 24.565], [3.049, 5.981, 24.57], [4.134, 5.59, 15.918], [6.863, 0.849, 14.726], [0.408, 2.817, 16.75], [9.297, 1.644, 13.974], [0.002, 3.592, 11.904], [6.639, 6.369, 16.061], [9.547, 1.5, 16.227], [3.826, 3.37, 17.438], [2.752, 6.964, 15.412], [0.152, 7.947, 16.063], [10.177, 5.241, 17.366], [0.298, 10.42, 12.709], [5.887, 8.99, 13.85], [3.879, 1.832, 19.861], [5.97, 2.286, 16.815], [9.964, 7.753, 13.5], [1.902, 2.017, 12.459], [9.129, 10.184, 17.805]]}, "structure_after_r2SCAN": {"cell_angstrom": [10.5, 10.5, 30.0], "elements": "O Si Si O O Si Si O O Si O O O O O O Si Si O O O O O Si O O O O O Si O O Si Si Si O O O O O Si O Si O O Si O Si O O O O O O Si Si Si O Si O Si O O O O O Si Si Si O O O O O O O Hf O O Hf Hf O Hf O Hf O O Hf O O O Hf O O Hf O Hf O O Hf O O O O Hf O O O Hf Hf O O O Hf O Hf O Hf O O O Hf O Hf O Hf O O O Hf O O Hf O O Hf O Hf O O O Hf O O O O O O Ba Ba Po O Po O Ba Ba Ba O Ba O O O", "tags": "011101101001001000001100111100000101100011010011010001100011010011011000122121121211212112122221111211222212211222212111211221121211122122112122111111111111111111", "positions_angstrom": [[3.617, 1.126, 7.552], [7.659, 0.737, 13.526], [7.567, 9.391, 10.998], [7.57, 0.224, 10.074], [2.63, 7.328, 5.725], [6.799, 5.633, 11.834], [2.987, 1.398, 11.646], [6.095, 4.151, 5.962], [4.019, 7.793, 11.517], [1.507, 3.139, 6.348], [9.418, 0.23, 6.179], [8.627, 8.168, 10.635], [2.141, 4.634, 6.109], [0.182, 6.115, 6.171], [6.177, 2.785, 10.27], [10.441, 2.784, 6.016], [6.279, 2.517, 6.152], [1.749, 6.162, 6.501], [7.219, 9.412, 7.031], [8.988, 1.961, 8.102], [1.635, 8.045, 12.618], [8.051, 7.27, 15.617], [2.459, 2.173, 5.451], [8.832, 9.543, 7.132], [6.884, 6.527, 13.13], [1.941, 8.445, 10.097], [5.84, 6.15, 10.668], [8.848, 4.896, 14.47], [9.32, 8.074, 6.735], [2.61, 7.685, 8.821], [4.846, 8.746, 6.492], [6.202, 2.205, 7.751], [6.778, 5.261, 6.953], [9.139, 6.48, 14.67], [9.443, 6.507, 7.107], [9.859, 1.336, 10.612], [7.092, 1.904, 12.569], [1.699, 2.822, 7.943], [9.465, 6.393, 8.739], [7.808, 2.2, 5.701], [0.6, 6.734, 12.548], [6.131, 4.215, 12.401], [3.26, 8.761, 6.268], [1.299, 5.435, 13.178], [5.09, 1.649, 5.436], [9.194, 1.832, 6.477], [2.881, 1.617, 10.044], [2.689, 8.655, 11.5], [9.324, 9.931, 8.63], [8.275, 5.498, 11.055], [3.969, 6.852, 9.134], [2.619, 8.9, 7.746], [6.53, 4.688, 8.452], [2.953, 10.215, 11.895], [5.887, 2.703, 11.84], [3.077, 2.262, 8.579], [6.088, 8.315, 7.398], [6.265, 6.781, 6.908], [9.188, 6.675, 10.306], [8.039, 9.948, 12.528], [3.602, 1.123, 5.921], [4.454, 1.991, 12.144], [8.343, 5.433, 6.608], [1.749, 6.509, 8.109], [6.133, 8.732, 11.284], [0.149, 6.422, 11.018], [5.746, 3.326, 8.829], [8.977, 0.851, 9.377], [5.165, 7.551, 10.241], [5.972, 8.356, 9.031], [3.092, 10.142, 5.418], [4.138, 3.494, 8.679], [3.61, 7.853, 19.252], [-0.171, 5.869, 21.96], [-0.122, 7.62, 23.915], [1.887, 2.504, 18.631], [1.244, 7.619, 22.44], [3.537, 4.995, 18.964], [6.277, 7.816, 20.281], [6.492, 0.612, 22.459], [4.135, 7.968, 17.238], [5.081, -1.133, 21.97], [7.623, 2.048, 19.602], [0.994, -1.221, 18.305], [9.084, 2.363, 23.551], [8.936, 7.684, 20.058], [7.936, 7.616, 23.98], [0.346, 2.394, 19.893], [0.067, 6.245, 18.388], [7.604, 2.362, 22.172], [1.553, 4.511, 16.65], [6.492, 4.113, 22.458], [2.679, 7.617, 23.975], [7.938, 4.116, 23.98], [1.243, 0.618, 22.438], [1.062, 7.629, 20.399], [5.593, 4.954, 18.996], [6.55, 3.759, 20.264], [-0.082, -1.089, 15.627], [6.496, 7.614, 22.454], [3.324, -0.835, 16.722], [7.778, 5.684, 18.827], [5.122, 0.612, 23.931], [5.077, 2.362, 21.972], [1.242, 4.119, 22.44], [2.358, 5.869, 22.156], [2.177, 7.078, 17.187], [7.607, 5.864, 22.167], [9.082, 5.865, 23.55], [3.169, 3.515, 17.335], [9.184, 3.522, 19.483], [5.078, 5.858, 21.972], [7.937, 0.612, 23.984], [9.084, -1.135, 23.549], [5.123, 4.11, 23.931], [2.218, 0.468, 17.934], [-0.173, 2.367, 21.959], [4.964, -1.004, 19.901], [7.727, 1.838, 17.656], [5.293, 3.6, 17.631], [-0.12, 0.618, 23.916], [0.169, 7.94, 17.008], [6.389, 0.523, 20.245], [3.825, 2.366, 23.553], [5.122, 7.614, 23.922], [2.09, 6.412, 19.22], [0.938, 4.432, 20.288], [2.361, -1.134, 22.154], [9.214, 0.8, 19.824], [3.826, 5.865, 23.553], [1.131, 0.508, 20.293], [5.729, 6.548, 17.708], [-0.332, -1.068, 19.874], [2.357, 2.371, 22.156], [-0.122, 4.116, 23.917], [7.328, 7.671, 18.632], [-0.168, -1.128, 21.958], [3.827, -1.135, 23.551], [5.83, -1.397, 18.011], [4.224, 7.102, 15.401], [7.609, -1.136, 22.164], [9.528, 5.683, 19.999], [2.68, 0.617, 23.967], [2.68, 4.119, 23.972], [3.736, 4.352, 15.44], [6.613, 0.242, 14.626], [0.05, 1.289, 17.257], [9.028, 1.259, 14.265], [-0.412, 3.44, 12.145], [6.212, 5.137, 15.263], [9.053, 0.238, 16.495], [3.104, 1.729, 16.581], [2.347, 5.838, 15.246], [0.065, 6.496, 15.574], [9.629, 3.961, 16.798], [0.238, 10.325, 12.9], [5.649, 8.548, 13.783], [3.772, 0.346, 19.134], [5.43, 0.937, 16.732], [9.73, 7.224, 13.3], [1.744, 1.944, 12.458], [8.977, 8.952, 17.938]]}, "run_times": ["melt and quench of 2 cells with the learned potential PET-MAD, 64 runs (162 atoms): 1,970 to 12,846 s each on 4 vCPUs (AMD EPYC, Intel Xeon).", "r²SCAN relaxation, 128 runs (162 atoms): 371 to 2,532 s each on 16 vCPUs (AMD EPYC, Intel Xeon).", "HSE06 single point, 4 runs (162 atoms): 584 to 1,464 s each on 16 vCPUs (AMD EPYC, Intel Xeon)."]}